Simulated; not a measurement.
{"formula": "HoPd2Si", "space_group": "Pnma", "property": "Bader charges", "method": {"name": "r²SCAN, with Bader's analysis of the density", "program": "our DFT code", "known_error": "In our tests on ten compounds of lanthanides with 4f in the core, our DFT code's charge on the lanthanide was 0.03 to 0.08 e higher than VASP's, and no other element's differed by more."}, "notes": ["A Bader charge is not an oxidation state: in a salt it's usually smaller, and in an alloy it also counts how the atoms share the space.", "Our own script averages the atoms' charges, and gives any maximum of the density on a bond between two like atoms of a non-metal or metalloid to those atoms.", "Electrons between the atoms, as in an electride, count as an atom's unless the density has a maximum there.", "The remaining notes are on the crystal's structure and ground state.", "Ho is calculated as trivalent, with its 4f electrons held in the core, so their moment and levels are left out. Its PAW file is pslibrary's, regenerated with an added f projector that was set by agreement with VASP."], "structure": {"cell": {"a": 7.271, "b": 6.924, "c": 5.491}, "sites": [["Ho", "4c", 0.0283, 0.25, 0.1431], ["Pd", "8d", 0.1779, 0.0516, 0.593], ["Si", "4c", 0.3775, 0.25, 0.8571]], "relaxed_in": "r²SCAN", "starting_structure": "a calculated one from the Materials Project"}, "values": {"mean_charges_e": {"Ho": 1.67, "Pd": -0.87, "Si": 0.07}, "mean_basin_volumes_Å3": {"Ho": 15.4, "Pd": 19.6, "Si": 14.4}}, "ground_state": {"method": "r²SCAN", "program": "our DFT code", "energy_above_hull_meV_per_atom": 0, "magnetic_order_without_4f_moments": "none"}, "run_times": {"this_property": ["Our DFT code, r²SCAN single point with Bader charges (16 atoms, 336 k-points): 19 s on 16 vCPUs (AMD EPYC)."]}}